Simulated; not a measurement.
{"formula": "Ba2SrPbS4", "space_group": "Imma", "property": "band gap", "method": {"name": "HSE06, without phonons or spin–orbit coupling, but for the values that name the coupling", "program": "dft", "known_error": "In our tests on 150 semiconductors to which it gave 1 to 4 eV, HSE06 missed the measured gap by 0.3 eV on average, and was up to about 1 eV too narrow in ionic ones."}, "notes": ["The change that spin–orbit coupling makes to the gap is from HSE06 made self-consistent with it.", "In our tests on 16 gaps under 4 eV, HSE06 with the coupling was 0.2 eV narrower than measured on average, and it can be 1 eV narrower in an ionic crystal.", "Coordinates of k are in the reciprocal axes of the conventional cell."], "values": {"band_gap_eV": 2.9, "gap_type": "indirect", "valence_top_at": "zone-boundary point k = (0.5, 0, 0.5)", "conduction_bottom_at": "Γ", "least_direct_gap_eV": 3.2, "least_direct_gap_at": "zone-boundary point k = (0.5, 0, 0.5)", "band_gap_with_spin_orbit_eV": 2.83, "gap_type_with_spin_orbit": "direct, or nearly so", "least_direct_gap_with_spin_orbit_eV": 2.83}, "structure": {"cell": {"a": 8.735, "b": 8.765, "c": 12.369}, "sites": [["Ba", "4a", 0, 0, 0], ["Ba", "4c", 0.25, 0.25, 0.25], ["Sr", "4d", 0.25, 0.25, 0.75], ["Pb", "4b", 0, 0, 0.5], ["S", "8h", 0, 0.0098, 0.7459], ["S", "8i", 0.2422, 0.25, 0.505]], "relaxed_in": "r²SCAN+rVV10", "starting_structure": "a calculated one from the Alexandria database"}, "ground_state": {"method": "r²SCAN+rVV10", "program": "dft", "energy_above_hull_meV_per_atom": 18, "band_gap_eV": 2.39, "band_gap_with_spin_orbit_eV": 2.37, "magnetic_order": "none"}, "run_times": {"this_property": ["HSE06 single point with band energies (16 atoms, 3×3×3 k-mesh, bands at 6 k-points): 35 s on 16 vCPUs (Intel Xeon).", "HSE06 single point (16 atoms, 2×2×2 k-mesh): 11 s on 16 vCPUs (Intel Xeon).", "HSE06+SOC single point (16 atoms, 2×2×2 k-mesh): 51 s on 16 vCPUs (Intel Xeon).", "Together these used 26 vCPU-minutes."]}}